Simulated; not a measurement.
{"formula": "Tb4N2Se3", "space_group": "C2/m", "property": "pair of antisites", "of": {"defect": "N and Se on each other's sites", "charge": 0}, "method": {"name": "r²SCAN supercell, relaxed in a fixed cell", "program": "our DFT code", "known_error": "It wasn't checked against measurement; in our tests larger cells changed it by up to 0.52 eV, and may change it by more where the two atoms aren't neighbours or leave their sites."}, "notes": ["Two nearby atoms of unlike elements, from among N and Se, were exchanged in a supercell of 63 atoms that repeats every 10.3 Å, and all atoms were relaxed in the fixed cell.", "Only the neutral defect was calculated, though in a crystal with a gap a charged one may cost less.", "An element's sites are numbered in the order in which the structure lists them.", "The remaining notes are on the crystal's structure and ground state.", "Tb is calculated as trivalent, with its 4f electrons held in the core, so their moment and levels are left out. Its PAW file is pslibrary's, regenerated with an added f projector that was set by agreement with VASP.", "The gap in r²SCAN is typically 20 to 30% too narrow, by our tests."], "caution": "The crystal's structure or ground state is in some doubt; see the notes after the results.", "values": {"energy_to_exchange_two_nearby_atoms_eV": 2.19}, "structure": {"cell": {"a": 13.35, "b": 3.936, "c": 10.29, "beta": 129.61}, "sites": [["Tb", "4i", 0.2433, 0, 0.3596], ["Tb", "4i", 0.4422, 0, 0.1516], ["N", "4i", 0.352, 0, 0.6378], ["Se", "2a", 0, 0, 0], ["Se", "4i", 0.166, 0, 0.7721]], "relaxed_in": "r²SCAN", "starting_structure": "a measured one from the Crystallography Open Database"}, "ground_state": {"method": "r²SCAN", "program": "our DFT code", "energy_above_hull_meV_per_atom": 0, "magnetic_order_without_4f_moments": "none"}, "notes_on_the_results": {"notes": ["The cheapest pair is N–Se1 (3.50 Å), whose exchange takes 2.19 eV.", "The mean distance to the atoms that were nearest to each site goes from 2.27 to 2.73 Å with Se on N's site (4 Tb, which end at 2.64 to 2.82 Å) and from 2.93 to 2.68 Å with N on Se1's site (6 Tb, which end at 2.29 to 3.33 Å). Those atoms are each site's nearest before the swap, and needn't be so afterwards. The distances that shorten by 0.4 Å or more, to under 3.6 Å, are 1 N–Tb from 2.90 to 2.29 Å, 1 Tb–Tb from 4.27 to 3.51 Å, 1 Tb–Tb from 3.94 to 3.52 Å and 1 Tb–Tb from 4.59 to 3.56 Å. One Tb atom moves by 1.0 Å.", "The crystal's gap in r²SCAN is 1.66 eV, and the swap leaves no level deep in it, and no free electrons or holes.", "A learned potential (PET-OMat) gave DFT its first guesses, and found no other low minimum by pushing the atoms around this pair, leaving aside any in which it goes back. Also relaxed: N–Se2 (4.00 Å), 0.29 eV higher. A further pair was relaxed only with that potential, which puts N–Se2 (3.53 Å) higher, though it can misrank them. The relaxation kept any symmetry that the pair has, which may be all that stops its atoms from going back.", "The remaining notes are on the crystal's structure and ground state.", "Learned potentials relaxed some other structures of this formula and put them higher, and DFT didn't calculate them, so one may still be lower."]}, "run_times": {"this_property": ["The learned potential PET-OMat, relaxations of a supercell with an antisite pair (63 atoms, 3 defect positions): 38 s on 16 vCPUs (AMD EPYC).", "Our DFT code, r²SCAN relaxation in a fixed cell, 3 runs (63 atoms, 6 k-points): from 35 s (4 steps) to 46 s (5 steps) on 16 vCPUs (AMD EPYC), summing to 2.1 min.", "Our DFT code, r²SCAN single point, 5 runs (63 atoms): from 45 s to 72 s (both of those: 6 k-points, spin-polarised) on 16 vCPUs (AMD EPYC), summing to 4.3 min.", "Our DFT code, r²SCAN single point, 2 runs (9 atoms): 17 s (42 k-points) and 26 s (84 k-points) on 4 vCPUs (AMD EPYC).", "Together these used 1.9 vCPU-hours.", "Its runs, timed or not, include those on the perfect crystal."]}}